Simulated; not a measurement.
{"material": "amorphous Sc₀.₈Ti₀.₂O₁.₆ on GaN", "family": "amorphous insulators on GaN and silicon carbide", "design": {"channel": "GaN", "host": "Sc", "guest": "Ti", "share": 0.2, "nitrogen": 0}, "what": "one periodic stack of partly crystallised Sc₀.₈Ti₀.₂O₁.₆ and GaN(0001), with two interfaces", "formula": "Ga120Sc36Ti9H18N120O81", "method": "Quenched from the melt with the learned potential PET-MAD, and partly relaxed in r²SCAN with the channel's inner planes held. The barriers use this stack's line-up, HSE06 edges for the channel, and dielectric-dependent PBE0 edges for the vibrating glass. The channel is two mirrored halves, whose backs are capped with hydrogen and face each other across a gap.", "check_against_measurements": {"summary": "Barriers for holes were compared with 18 photoemission values from three groups, mostly of simple oxides on GaN. A change of insulator within one group's values was 0.63 eV off, against 1.03 eV for predicting no change, but among the metal oxides alone it was hardly better than predicting no change. Barriers for electrons failed the same check (1.6 eV off, no better than no change), and oxynitrides, the interface's own dipole and the other properties are unchecked.", "properties": {"barrier for holes": {"bar": "missed, with an error in a change of 0.63 eV, where 0.5 was allowed and predicting no change gives 1.03", "least_change_taken_as_resolved": "0.65 eV"}}, "failed": {"barrier for electrons": "an error in a change of 1.63 eV, against a bar of 0.50 and 1.60 for predicting no change"}}, "known_limit": "Against 12 measured cases on GaN and SiC, ten of this method's conduction edges were within about 0.8 eV, as often high as low. MgO's was about 3 eV too low, and that of an oxide of Al and Ti 1.5 eV too high. So a change in the barrier for electrons between insulators was no better than predicting none.", "caveats": ["By our own rule, a cell is partly crystallised if its cations' strongest Bragg peak is over half a perfect crystal's. Glassy ones have 0.15 to 0.4 of it, and some lie between.", "The hybrid's gaps of these glasses can miss those of real films by about 2 eV either way. Silica's is 9.9 eV against a measured 8.9 (Afanas'ev and Stesmans, 2000), and MgO's barriers on GaN are 2.3 eV for holes and 0.1 for electrons, against a measured 1.2 and 2.8 (Supardan and colleagues, 2019)."], "quench_ps": 13.8, "partly_crystallised": true, "strongest_bragg_peak_of_the_cations": 0.524, "barriers_ev": {"electrons": 1.406, "holes": 0.978}, "r2scan_gap_at_one_k_point_ev": 2.375, "largest_force_left_ev_angstrom": 0.076, "structure_from_learned_potential": {"lattice_angstrom": [[9.567, 5.524, 0.0], [-9.567, 5.524, 0.0], [0.0, 0.0, 46.896]], "sites_fractional": [["Ga", 0.0031, 0.5025, 0.5974], ["Ga", 0.1689, 0.8352, 0.5989], ["Ga", 1.0, 0.0001, 0.598], ["Ga", 0.1698, 0.3349, 0.5984], ["Ga", 0.3355, 0.6695, 0.5988], ["Ga", 0.3361, 0.1707, 0.5999], ["Ga", 0.4996, 0.4996, 0.5995], ["Ga", 0.6696, 0.8346, 0.5973], ["Ga", 0.5022, 0.0044, 0.5974], ["Ga", 0.6685, 0.3347, 0.5981], ["Ga", 0.8354, 0.6693, 0.5969], ["Ga", 0.8356, 0.1685, 0.5974], ["N", 0.1707, 0.6709, 0.5844], ["N", 0.3338, 0.0032, 0.5852], ["N", 0.1682, 0.1674, 0.5854], ["N", 0.3353, 0.5014, 0.585], ["N", 0.5021, 0.8357, 0.585], ["N", 0.5001, 0.3348, 0.5849], ["N", 0.6657, 0.6655, 0.5848], ["N", 0.835, 0.0002, 0.5839], ["N", 0.6702, 0.1703, 0.5839], ["N", 0.8353, 0.5017, 0.5845], ["N", 0.0024, 0.8355, 0.5844], ["N", 0.0036, 0.3355, 0.5846], ["Ga", 0.1676, 0.6676, 0.543], ["Ga", 0.3331, 0.0006, 0.5433], ["Ga", 0.1672, 0.1668, 0.5433], ["Ga", 0.3338, 0.5002, 0.5433], ["Ga", 0.5, 0.8334, 0.5431], ["Ga", 0.4996, 0.3334, 0.5433], ["Ga", 0.666, 0.666, 0.5429], ["Ga", 0.8337, 0.9999, 0.5426], ["Ga", 0.6673, 0.1673, 0.5427], ["Ga", 0.8335, 0.4998, 0.5428], ["Ga", 0.0007, 0.8338, 0.5428], ["Ga", 0.0007, 0.3336, 0.5429], ["N", 0.0, 0.5, 0.5293], ["N", 0.1667, 0.8333, 0.5293], ["N", 0.0, 0.0, 0.5293], ["N", 0.1667, 0.3333, 0.5293], ["N", 0.3333, 0.6667, 0.5293], ["N", 0.3333, 0.1667, 0.5293], ["N", 0.5, 0.5, 0.5293], ["N", 0.6667, 0.8333, 0.5293], ["N", 0.5, 0.0, 0.5293], ["N", 0.6667, 0.3333, 0.5293], ["N", 0.8333, 0.6667, 0.5293], ["N", 0.8333, 0.1667, 0.5293], ["Ga", 0.0, 0.5, 0.4875], ["Ga", 0.1667, 0.8333, 0.4875], ["Ga", 0.0, 0.0, 0.4875], ["Ga", 0.1667, 0.3333, 0.4875], ["Ga", 0.3333, 0.6667, 0.4875], ["Ga", 0.3333, 0.1667, 0.4875], ["Ga", 0.5, 0.5, 0.4875], ["Ga", 0.6667, 0.8333, 0.4875], ["Ga", 0.5, 0.0, 0.4875], ["Ga", 0.6667, 0.3333, 0.4875], ["Ga", 0.8333, 0.6667, 0.4875], ["Ga", 0.8333, 0.1667, 0.4875], ["N", 0.1667, 0.6667, 0.4739], ["N", 0.3333, 1.0, 0.4739], ["N", 0.1667, 0.1667, 0.4739], ["N", 0.3333, 0.5, 0.4739], ["N", 0.5, 0.8333, 0.4739], ["N", 0.5, 0.3333, 0.4739], ["N", 0.6667, 0.6667, 0.4739], ["N", 0.8333, 1.0, 0.4739], ["N", 0.6667, 0.1667, 0.4739], ["N", 0.8333, 0.5, 0.4739], ["N", 0.0, 0.8333, 0.4739], ["N", 1.0, 0.3333, 0.4739], ["Ga", 0.1667, 0.6667, 0.4322], ["Ga", 0.3333, 1.0, 0.4322], ["Ga", 0.1667, 0.1667, 0.4322], ["Ga", 0.3333, 0.5, 0.4322], ["Ga", 0.5, 0.8333, 0.4322], ["Ga", 0.5, 0.3333, 0.4322], ["Ga", 0.6667, 0.6667, 0.4322], ["Ga", 0.8333, 1.0, 0.4322], ["Ga", 0.6667, 0.1667, 0.4322], ["Ga", 0.8333, 0.5, 0.4322], ["Ga", 0.0, 0.8333, 0.4322], ["Ga", 1.0, 0.3333, 0.4322], ["N", 0.0, 0.5, 0.4185], ["N", 0.1667, 0.8333, 0.4185], ["N", 0.0, 0.0, 0.4185], ["N", 0.1667, 0.3333, 0.4185], ["N", 0.3333, 0.6667, 0.4185], ["N", 0.3333, 0.1667, 0.4185], ["N", 0.5, 0.5, 0.4185], ["N", 0.6667, 0.8333, 0.4185], ["N", 0.5, 0.0, 0.4185], ["N", 0.6667, 0.3333, 0.4185], ["N", 0.8333, 0.6667, 0.4185], ["N", 0.8333, 0.1667, 0.4185], ["Ga", 0.0, 0.5, 0.3768], ["Ga", 0.1667, 0.8333, 0.3768], ["Ga", 0.0, 0.0, 0.3768], ["Ga", 0.1667, 0.3333, 0.3768], ["Ga", 0.3333, 0.6667, 0.3768], ["Ga", 0.3333, 0.1667, 0.3768], ["Ga", 0.5, 0.5, 0.3768], ["Ga", 0.6667, 0.8333, 0.3768], ["Ga", 0.5, 0.0, 0.3768], ["Ga", 0.6667, 0.3333, 0.3768], ["Ga", 0.8333, 0.6667, 0.3768], ["Ga", 0.8333, 0.1667, 0.3768], ["N", 0.1667, 0.6667, 0.3631], ["N", 0.3333, 1.0, 0.3631], ["N", 0.1667, 0.1667, 0.3631], ["N", 0.3333, 0.5, 0.3631], ["N", 0.5, 0.8333, 0.3631], ["N", 0.5, 0.3333, 0.3631], ["N", 0.6667, 0.6667, 0.3631], ["N", 0.8333, 1.0, 0.3631], ["N", 0.6667, 0.1667, 0.3631], ["N", 0.8333, 0.5, 0.3631], ["N", 0.0, 0.8333, 0.3631], ["N", 1.0, 0.3333, 0.3631], ["H", 0.3333, 1.0, 0.3414], ["H", 0.1667, 0.1667, 0.3414], ["H", 0.3333, 0.5, 0.3414], ["H", 0.5, 0.8333, 0.3414], ["H", 0.6667, 0.6667, 0.3414], ["H", 0.6667, 0.1667, 0.3414], ["H", 0.8333, 0.5, 0.3414], ["H", 0.0, 0.8333, 0.3414], ["H", 1.0, 0.3333, 0.3414], ["Ga", 0.0014, 0.4977, 0.9996], ["Ga", 0.1675, 0.8283, 0.9987], ["Ga", 0.0035, 0.9975, 0.9999], ["Ga", 0.1677, 0.3286, 0.0015], ["Ga", 0.33, 0.6604, 0.0001], ["Ga", 0.334, 0.1631, 0.0002], ["Ga", 0.5018, 0.4967, 0.9999], ["Ga", 0.6708, 0.8312, 0.9987], ["Ga", 0.5, 0.9975, 0.0011], ["Ga", 0.6672, 0.3291, 0.0006], ["Ga", 0.8338, 0.6651, 0.9993], ["Ga", 0.8309, 0.161, 0.0015], ["N", 0.1665, 0.664, 0.0138], ["N", 0.3317, 0.9952, 0.0135], ["N", 0.1685, 0.1631, 0.0145], ["N", 0.335, 0.4972, 0.0138], ["N", 0.5008, 0.8287, 0.0128], ["N", 0.5004, 0.3302, 0.0138], ["N", 0.6668, 0.6642, 0.0135], ["N", 0.8355, 0.996, 0.0134], ["N", 0.6657, 0.1628, 0.0148], ["N", 0.8341, 0.4978, 0.0128], ["N", 0.0026, 0.83, 0.0134], ["N", 0.9994, 0.3298, 0.0138], ["Ga", 0.1667, 0.6668, 0.0553], ["Ga", 0.3326, 0.9991, 0.0552], ["Ga", 0.1669, 0.1659, 0.0556], ["Ga", 0.334, 0.5, 0.0554], ["Ga", 0.5005, 0.8325, 0.0549], ["Ga", 0.5, 0.333, 0.0553], ["Ga", 0.6668, 0.6666, 0.055], ["Ga", 0.8336, 0.999, 0.0552], ["Ga", 0.6665, 0.1663, 0.0559], ["Ga", 0.8337, 0.5001, 0.0549], ["Ga", 0.0006, 0.8329, 0.0549], ["Ga", 0.0, 0.3333, 0.0554], ["N", 0.0, 0.5, 0.069], ["N", 0.1667, 0.8333, 0.069], ["N", 0.0, 0.0, 0.069], ["N", 0.1667, 0.3333, 0.069], ["N", 0.3333, 0.6667, 0.069], ["N", 0.3333, 0.1667, 0.069], ["N", 0.5, 0.5, 0.069], ["N", 0.6667, 0.8333, 0.069], ["N", 0.5, 0.0, 0.069], ["N", 0.6667, 0.3333, 0.069], ["N", 0.8333, 0.6667, 0.069], ["N", 0.8333, 0.1667, 0.069], ["Ga", 0.0, 0.5, 0.1108], ["Ga", 0.1667, 0.8333, 0.1108], ["Ga", 0.0, 0.0, 0.1108], ["Ga", 0.1667, 0.3333, 0.1108], ["Ga", 0.3333, 0.6667, 0.1108], ["Ga", 0.3333, 0.1667, 0.1108], ["Ga", 0.5, 0.5, 0.1108], ["Ga", 0.6667, 0.8333, 0.1108], ["Ga", 0.5, 0.0, 0.1108], ["Ga", 0.6667, 0.3333, 0.1108], ["Ga", 0.8333, 0.6667, 0.1108], ["Ga", 0.8333, 0.1667, 0.1108], ["N", 0.1667, 0.6667, 0.1244], ["N", 0.3333, 1.0, 0.1244], ["N", 0.1667, 0.1667, 0.1244], ["N", 0.3333, 0.5, 0.1244], ["N", 0.5, 0.8333, 0.1244], ["N", 0.5, 0.3333, 0.1244], ["N", 0.6667, 0.6667, 0.1244], ["N", 0.8333, 1.0, 0.1244], ["N", 0.6667, 0.1667, 0.1244], ["N", 0.8333, 0.5, 0.1244], ["N", 0.0, 0.8333, 0.1244], ["N", 1.0, 0.3333, 0.1244], ["Ga", 0.1667, 0.6667, 0.1661], ["Ga", 0.3333, 1.0, 0.1661], ["Ga", 0.1667, 0.1667, 0.1661], ["Ga", 0.3333, 0.5, 0.1661], ["Ga", 0.5, 0.8333, 0.1661], ["Ga", 0.5, 0.3333, 0.1661], ["Ga", 0.6667, 0.6667, 0.1661], ["Ga", 0.8333, 1.0, 0.1661], ["Ga", 0.6667, 0.1667, 0.1661], ["Ga", 0.8333, 0.5, 0.1661], ["Ga", 0.0, 0.8333, 0.1661], ["Ga", 1.0, 0.3333, 0.1661], ["N", 0.0, 0.5, 0.1798], ["N", 0.1667, 0.8333, 0.1798], ["N", 0.0, 0.0, 0.1798], ["N", 0.1667, 0.3333, 0.1798], ["N", 0.3333, 0.6667, 0.1798], ["N", 0.3333, 0.1667, 0.1798], ["N", 0.5, 0.5, 0.1798], ["N", 0.6667, 0.8333, 0.1798], ["N", 0.5, 0.0, 0.1798], ["N", 0.6667, 0.3333, 0.1798], ["N", 0.8333, 0.6667, 0.1798], ["N", 0.8333, 0.1667, 0.1798], ["Ga", 0.0, 0.5, 0.2215], ["Ga", 0.1667, 0.8333, 0.2215], ["Ga", 0.0, 0.0, 0.2215], ["Ga", 0.1667, 0.3333, 0.2215], ["Ga", 0.3333, 0.6667, 0.2215], ["Ga", 0.3333, 0.1667, 0.2215], ["Ga", 0.5, 0.5, 0.2215], ["Ga", 0.6667, 0.8333, 0.2215], ["Ga", 0.5, 0.0, 0.2215], ["Ga", 0.6667, 0.3333, 0.2215], ["Ga", 0.8333, 0.6667, 0.2215], ["Ga", 0.8333, 0.1667, 0.2215], ["N", 0.1667, 0.6667, 0.2352], ["N", 0.3333, 1.0, 0.2352], ["N", 0.1667, 0.1667, 0.2352], ["N", 0.3333, 0.5, 0.2352], ["N", 0.5, 0.8333, 0.2352], ["N", 0.5, 0.3333, 0.2352], ["N", 0.6667, 0.6667, 0.2352], ["N", 0.8333, 1.0, 0.2352], ["N", 0.6667, 0.1667, 0.2352], ["N", 0.8333, 0.5, 0.2352], ["N", 0.0, 0.8333, 0.2352], ["N", 1.0, 0.3333, 0.2352], ["H", 0.3333, 1.0, 0.2569], ["H", 0.1667, 0.1667, 0.2569], ["H", 0.3333, 0.5, 0.2569], ["H", 0.5, 0.8333, 0.2569], ["H", 0.6667, 0.6667, 0.2569], ["H", 0.6667, 0.1667, 0.2569], ["H", 0.8333, 0.5, 0.2569], ["H", 0.0, 0.8333, 0.2569], ["H", 1.0, 0.3333, 0.2569], ["Sc", 0.4986, 0.6711, 0.6643], ["O", 0.6385, 0.0062, 0.916], ["Sc", 0.4932, 0.8151, 0.9404], ["O", 0.8229, 0.6482, 0.8618], ["Sc", 0.5181, 0.1732, 0.663], ["O", 0.5165, 0.1627, 0.9171], ["O", 0.1722, 0.3322, 0.6389], ["Sc", 0.08, 0.5839, 0.7741], ["O", 0.6505, 0.3028, 0.9616], ["O", 0.2948, 0.143, 0.7677], ["O", 0.8423, 0.1521, 0.636], ["O", 0.8223, 0.8443, 0.7438], ["Ti", 0.6669, 0.1671, 0.9384], ["Sc", 0.5092, 0.329, 0.9349], ["Ti", 0.0163, 0.4902, 0.7143], ["Sc", 0.5109, 0.8607, 0.7526], ["Sc", 0.8187, 0.8244, 0.8637], ["O", 0.3236, 0.3091, 0.9184], ["Sc", 0.669, 0.6655, 0.9345], ["O", 0.668, 0.4983, 0.9126], ["O", 0.6913, 0.6918, 0.6805], ["O", 0.9648, 0.133, 0.7373], ["Ti", 0.8221, 0.5437, 0.8898], ["O", 0.8383, 0.6759, 0.6369], ["O", 0.6698, 0.83, 0.9588], ["O", 0.142, 0.6385, 0.6873], ["O", 0.4798, 0.487, 0.7747], ["Ti", 0.0677, 0.2709, 0.88], ["O", 0.1705, 0.8171, 0.9582], ["O", 0.0044, 0.3376, 0.6876], ["O", 0.8338, 0.6881, 0.9608], ["O", 0.804, 0.1218, 0.7954], ["Sc", 0.3437, 0.3392, 0.6704], ["O", 0.589, 0.2882, 0.7541], ["Sc", 0.9356, 0.4563, 0.8312], ["O", 0.1082, 0.9324, 0.7349], ["O", 0.8218, 0.2791, 0.9152], ["O", 0.8173, 0.1619, 0.9621], ["Sc", 0.1443, 0.1301, 0.7312], ["O", 0.6181, 0.0585, 0.8535], ["Sc", 0.6621, 0.0033, 0.658], ["O", 0.3478, 0.8254, 0.9124], ["O", 0.4864, 0.6515, 0.9194], ["Sc", 0.3407, 0.9888, 0.9333], ["O", 0.9808, 0.8321, 0.6822], ["O", 0.4581, 0.9438, 0.7873], ["O", 0.1556, 0.8363, 0.6385], ["O", 0.794, 0.401, 0.8651], ["O", 0.7675, 0.9161, 0.8326], ["O", 0.9715, 0.323, 0.853], ["Sc", 0.3419, 0.5277, 0.7488], ["Sc", 0.175, 0.0032, 0.6622], ["O", 0.5067, 0.4908, 0.9601], ["Sc", 0.8144, 0.9884, 0.9141], ["O", 0.7918, 0.6944, 0.7914], ["O", 0.8348, 0.0029, 0.682], ["O", 0.5126, 0.6875, 0.738], ["Sc", 0.7482, 0.241, 0.7693], ["Sc", 0.328, 0.4816, 0.9352], ["O", 0.1259, 0.4775, 0.7402], ["O", 0.1483, 0.456, 0.9122], ["O", 0.8914, 0.4138, 0.7898], ["O", 0.7187, 0.5799, 0.737], ["Sc", 0.2707, 0.9489, 0.7586], ["Sc", 0.9835, 0.8466, 0.8017], ["Ti", 0.8364, 0.0042, 0.7646], ["O", 0.9983, 0.9987, 0.6383], ["O", 0.6995, 0.055, 0.7441], ["Sc", 0.9207, 0.7493, 0.7232], ["O", 0.3385, 0.0162, 0.6833], ["Sc", 0.8245, 0.1654, 0.7103], ["O", 0.0001, 0.9274, 0.8395], ["Sc", 0.1721, 0.5013, 0.6596], ["Sc", 1.0, 0.6629, 0.6588], ["O", 0.3204, 0.6508, 0.9603], ["Sc", 0.5181, 0.8812, 0.8774], ["Sc", 0.7729, 0.2094, 0.8739], ["O", 0.8363, 0.3383, 0.7304], ["O", 0.6689, 0.8419, 0.8851], ["Ti", 0.8301, 0.8435, 0.6636], ["O", 0.537, 0.3516, 0.6874], ["O", 0.3365, 0.1773, 0.6402], ["O", 0.6659, 0.1484, 0.6855], ["O", 0.3513, 0.8661, 0.7318], ["O", 0.5012, 0.4995, 0.6401], ["O", 0.1677, 0.319, 0.9623], ["O", 0.1752, 0.0043, 0.9172], ["Sc", 0.6247, 0.9523, 0.8163], ["O", 0.5192, 0.0269, 0.6362], ["O", 0.3263, 0.3338, 0.7319], ["Sc", 0.697, 0.4099, 0.7183], ["O", 0.1445, 0.2225, 0.8551], ["O", 0.1627, 0.1611, 0.6863], ["O", 0.023, 0.5213, 0.6363], ["O", 0.6781, 0.8347, 0.6375], ["O", 0.3385, 0.6559, 0.638], ["O", 0.03, 0.0027, 0.9609], ["Sc", 0.3337, 0.8383, 0.6906], ["Sc", 0.1534, 0.6422, 0.9312], ["O", 0.3347, 0.5058, 0.6839], ["O", 0.3344, 0.1575, 0.9604], ["Ti", 0.6731, 0.6818, 0.7636], ["O", 0.4981, 0.9944, 0.9614], ["O", 0.0297, 0.1705, 0.9181], ["O", 0.8551, 0.8266, 0.9111], ["O", 0.8441, 0.5332, 0.6882], ["O", 0.9917, 0.6495, 0.911], ["O", 0.1465, 0.8122, 0.7875], ["O", 0.8868, 0.0982, 0.8759], ["Sc", 0.6768, 0.5068, 0.659], ["O", 0.4454, 0.7981, 0.8389], ["Sc", 0.9954, 0.3195, 0.9418], ["Sc", 0.3058, 0.769, 0.8101], ["Sc", 0.9561, 0.0834, 0.8291], ["O", 0.1104, 0.6095, 0.8197], ["O", 0.5087, 0.8404, 0.6825], ["Ti", 0.4365, 0.3166, 0.7593], ["Ti", 0.1752, 0.148, 0.9362], ["Sc", 0.9999, 0.8222, 0.9365], ["O", 0.9815, 0.0212, 0.7883], ["Sc", 0.0025, 0.1725, 0.6597], ["O", 0.0218, 0.4958, 0.9605], ["O", 0.6555, 0.3419, 0.637], ["O", 0.2994, 0.6522, 0.7768], ["O", 0.655, 0.8475, 0.7799], ["O", 0.9999, 0.6235, 0.7379]]}, "structure_after_r2scan": {"lattice_angstrom": [[9.567, 5.524, 0.0], [-9.567, 5.524, 0.0], [0.0, 0.0, 46.896]], "sites_fractional": [["Ga", 0.0016, 0.5035, 0.5976], ["Ga", 0.1673, 0.8357, 0.5992], ["Ga", 0.9985, 0.0007, 0.5983], ["Ga", 0.1678, 0.3353, 0.5985], ["Ga", 0.3338, 0.6693, 0.5986], ["Ga", 0.3343, 0.171, 0.5998], ["Ga", 0.498, 0.4999, 0.5993], ["Ga", 0.6681, 0.8352, 0.5974], ["Ga", 0.5008, 0.0051, 0.5974], ["Ga", 0.6668, 0.335, 0.5982], ["Ga", 0.8342, 0.67, 0.597], ["Ga", 0.8341, 0.1688, 0.5974], ["N", 0.1694, 0.6717, 0.5845], ["N", 0.3323, 0.0036, 0.5853], ["N", 0.1666, 0.1679, 0.5854], ["N", 0.3337, 0.5013, 0.5849], ["N", 0.5009, 0.8363, 0.585], ["N", 0.4986, 0.335, 0.5848], ["N", 0.6646, 0.6662, 0.5848], ["N", 0.8339, 0.0007, 0.5839], ["N", 0.669, 0.1709, 0.584], ["N", 0.834, 0.5024, 0.5845], ["N", 0.0012, 0.8363, 0.5845], ["N", 0.0022, 0.3363, 0.5847], ["Ga", 0.1674, 0.6678, 0.5431], ["Ga", 0.3328, 0.0006, 0.5434], ["Ga", 0.167, 0.1669, 0.5434], ["Ga", 0.3336, 0.5001, 0.5433], ["Ga", 0.4999, 0.8336, 0.5431], ["Ga", 0.4994, 0.3334, 0.5433], ["Ga", 0.6659, 0.6661, 0.543], ["Ga", 0.8337, 0.0, 0.5427], ["Ga", 0.6672, 0.1675, 0.5428], ["Ga", 0.8333, 0.5, 0.543], ["Ga", 0.0006, 0.834, 0.543], ["Ga", 0.0006, 0.3338, 0.543], ["N", 0.0, 0.5, 0.5293], ["N", 0.1667, 0.8333, 0.5293], ["N", 0.0, 0.0, 0.5293], ["N", 0.1667, 0.3333, 0.5293], ["N", 0.3333, 0.6667, 0.5293], ["N", 0.3333, 0.1667, 0.5293], ["N", 0.5, 0.5, 0.5293], ["N", 0.6667, 0.8333, 0.5293], ["N", 0.5, 0.0, 0.5293], ["N", 0.6667, 0.3333, 0.5293], ["N", 0.8333, 0.6667, 0.5293], ["N", 0.8333, 0.1667, 0.5293], ["Ga", 0.0, 0.5, 0.4875], ["Ga", 0.1667, 0.8333, 0.4875], ["Ga", 0.0, 0.0, 0.4875], ["Ga", 0.1667, 0.3333, 0.4875], ["Ga", 0.3333, 0.6667, 0.4875], ["Ga", 0.3333, 0.1667, 0.4875], ["Ga", 0.5, 0.5, 0.4875], ["Ga", 0.6667, 0.8333, 0.4875], ["Ga", 0.5, 0.0, 0.4875], ["Ga", 0.6667, 0.3333, 0.4875], ["Ga", 0.8333, 0.6667, 0.4875], ["Ga", 0.8333, 0.1667, 0.4875], ["N", 0.1667, 0.6667, 0.4739], ["N", 0.3333, 1.0, 0.4739], ["N", 0.1667, 0.1667, 0.4739], ["N", 0.3333, 0.5, 0.4739], ["N", 0.5, 0.8333, 0.4739], ["N", 0.5, 0.3333, 0.4739], ["N", 0.6667, 0.6667, 0.4739], ["N", 0.8333, 1.0, 0.4739], ["N", 0.6667, 0.1667, 0.4739], ["N", 0.8333, 0.5, 0.4739], ["N", 0.0, 0.8333, 0.4739], ["N", 1.0, 0.3333, 0.4739], ["Ga", 0.1667, 0.6667, 0.4322], ["Ga", 0.3333, 1.0, 0.4322], ["Ga", 0.1667, 0.1667, 0.4322], ["Ga", 0.3333, 0.5, 0.4322], ["Ga", 0.5, 0.8333, 0.4322], ["Ga", 0.5, 0.3333, 0.4322], ["Ga", 0.6667, 0.6667, 0.4322], ["Ga", 0.8333, 1.0, 0.4322], ["Ga", 0.6667, 0.1667, 0.4322], ["Ga", 0.8333, 0.5, 0.4322], ["Ga", 0.0, 0.8333, 0.4322], ["Ga", 1.0, 0.3333, 0.4322], ["N", 0.0, 0.5, 0.4185], ["N", 0.1667, 0.8333, 0.4185], ["N", 0.0, 0.0, 0.4185], ["N", 0.1667, 0.3333, 0.4185], ["N", 0.3333, 0.6667, 0.4185], ["N", 0.3333, 0.1667, 0.4185], ["N", 0.5, 0.5, 0.4185], ["N", 0.6667, 0.8333, 0.4185], ["N", 0.5, 0.0, 0.4185], ["N", 0.6667, 0.3333, 0.4185], ["N", 0.8333, 0.6667, 0.4185], ["N", 0.8333, 0.1667, 0.4185], ["Ga", 0.0, 0.5, 0.3768], ["Ga", 0.1667, 0.8333, 0.3768], ["Ga", 0.0, 0.0, 0.3768], ["Ga", 0.1667, 0.3333, 0.3768], ["Ga", 0.3333, 0.6667, 0.3768], ["Ga", 0.3333, 0.1667, 0.3768], ["Ga", 0.5, 0.5, 0.3768], ["Ga", 0.6667, 0.8333, 0.3768], ["Ga", 0.5, 0.0, 0.3768], ["Ga", 0.6667, 0.3333, 0.3768], ["Ga", 0.8333, 0.6667, 0.3768], ["Ga", 0.8333, 0.1667, 0.3768], ["N", 0.1667, 0.6667, 0.3631], ["N", 0.3333, 1.0, 0.3631], ["N", 0.1667, 0.1667, 0.3631], ["N", 0.3333, 0.5, 0.3631], ["N", 0.5, 0.8333, 0.3631], ["N", 0.5, 0.3333, 0.3631], ["N", 0.6667, 0.6667, 0.3631], ["N", 0.8333, 1.0, 0.3631], ["N", 0.6667, 0.1667, 0.3631], ["N", 0.8333, 0.5, 0.3631], ["N", 0.0, 0.8333, 0.3631], ["N", 1.0, 0.3333, 0.3631], ["H", 0.3333, 1.0, 0.3414], ["H", 0.1667, 0.1667, 0.3414], ["H", 0.3333, 0.5, 0.3414], ["H", 0.5, 0.8333, 0.3414], ["H", 0.6667, 0.6667, 0.3414], ["H", 0.6667, 0.1667, 0.3414], ["H", 0.8333, 0.5, 0.3414], ["H", 0.0, 0.8333, 0.3414], ["H", 1.0, 0.3333, 0.3414], ["Ga", 0.0005, 0.4992, 0.9997], ["Ga", 0.1662, 0.8291, 0.9987], ["Ga", 0.0028, 0.9984, 1.0], ["Ga", 0.1666, 0.3295, 0.0016], ["Ga", 0.3287, 0.6613, 0.0002], ["Ga", 0.333, 0.1641, 0.0003], ["Ga", 0.5008, 0.4979, 1.0], ["Ga", 0.6701, 0.8328, 0.9984], ["Ga", 0.4987, 0.9984, 0.0011], ["Ga", 0.6659, 0.3302, 0.0008], ["Ga", 0.8324, 0.6663, 0.9992], ["Ga", 0.8294, 0.1614, 0.0013], ["N", 0.1657, 0.6651, 0.0139], ["N", 0.3307, 0.9961, 0.0135], ["N", 0.1677, 0.1641, 0.0144], ["N", 0.334, 0.4982, 0.0137], ["N", 0.5002, 0.8298, 0.0127], ["N", 0.4993, 0.3313, 0.0139], ["N", 0.6658, 0.6659, 0.0134], ["N", 0.8347, 0.9969, 0.0133], ["N", 0.6649, 0.1637, 0.0147], ["N", 0.8332, 0.4991, 0.0128], ["N", 0.0016, 0.8308, 0.0133], ["N", 0.998, 0.3305, 0.0137], ["Ga", 0.1665, 0.6669, 0.0553], ["Ga", 0.3324, 0.9992, 0.0552], ["Ga", 0.1668, 0.1661, 0.0556], ["Ga", 0.3339, 0.5001, 0.0553], ["Ga", 0.5004, 0.8327, 0.0548], ["Ga", 0.4997, 0.3332, 0.0553], ["Ga", 0.6667, 0.6669, 0.0549], ["Ga", 0.8335, 0.9991, 0.0551], ["Ga", 0.6664, 0.1664, 0.0558], ["Ga", 0.8336, 0.5004, 0.0549], ["Ga", 0.0005, 0.8329, 0.0549], ["Ga", 0.9997, 0.3333, 0.0553], ["N", 0.0, 0.5, 0.069], ["N", 0.1667, 0.8333, 0.069], ["N", 0.0, 0.0, 0.069], ["N", 0.1667, 0.3333, 0.069], ["N", 0.3333, 0.6667, 0.069], ["N", 0.3333, 0.1667, 0.069], ["N", 0.5, 0.5, 0.069], ["N", 0.6667, 0.8333, 0.069], ["N", 0.5, 0.0, 0.069], ["N", 0.6667, 0.3333, 0.069], ["N", 0.8333, 0.6667, 0.069], ["N", 0.8333, 0.1667, 0.069], ["Ga", 0.0, 0.5, 0.1108], ["Ga", 0.1667, 0.8333, 0.1108], ["Ga", 0.0, 0.0, 0.1108], ["Ga", 0.1667, 0.3333, 0.1108], ["Ga", 0.3333, 0.6667, 0.1108], ["Ga", 0.3333, 0.1667, 0.1108], ["Ga", 0.5, 0.5, 0.1108], ["Ga", 0.6667, 0.8333, 0.1108], ["Ga", 0.5, 0.0, 0.1108], ["Ga", 0.6667, 0.3333, 0.1108], ["Ga", 0.8333, 0.6667, 0.1108], ["Ga", 0.8333, 0.1667, 0.1108], ["N", 0.1667, 0.6667, 0.1244], ["N", 0.3333, 1.0, 0.1244], ["N", 0.1667, 0.1667, 0.1244], ["N", 0.3333, 0.5, 0.1244], ["N", 0.5, 0.8333, 0.1244], ["N", 0.5, 0.3333, 0.1244], ["N", 0.6667, 0.6667, 0.1244], ["N", 0.8333, 1.0, 0.1244], ["N", 0.6667, 0.1667, 0.1244], ["N", 0.8333, 0.5, 0.1244], ["N", 0.0, 0.8333, 0.1244], ["N", 1.0, 0.3333, 0.1244], ["Ga", 0.1667, 0.6667, 0.1661], ["Ga", 0.3333, 1.0, 0.1661], ["Ga", 0.1667, 0.1667, 0.1661], ["Ga", 0.3333, 0.5, 0.1661], ["Ga", 0.5, 0.8333, 0.1661], ["Ga", 0.5, 0.3333, 0.1661], ["Ga", 0.6667, 0.6667, 0.1661], ["Ga", 0.8333, 1.0, 0.1661], ["Ga", 0.6667, 0.1667, 0.1661], ["Ga", 0.8333, 0.5, 0.1661], ["Ga", 0.0, 0.8333, 0.1661], ["Ga", 1.0, 0.3333, 0.1661], ["N", 0.0, 0.5, 0.1798], ["N", 0.1667, 0.8333, 0.1798], ["N", 0.0, 0.0, 0.1798], ["N", 0.1667, 0.3333, 0.1798], ["N", 0.3333, 0.6667, 0.1798], ["N", 0.3333, 0.1667, 0.1798], ["N", 0.5, 0.5, 0.1798], ["N", 0.6667, 0.8333, 0.1798], ["N", 0.5, 0.0, 0.1798], ["N", 0.6667, 0.3333, 0.1798], ["N", 0.8333, 0.6667, 0.1798], ["N", 0.8333, 0.1667, 0.1798], ["Ga", 0.0, 0.5, 0.2215], ["Ga", 0.1667, 0.8333, 0.2215], ["Ga", 0.0, 0.0, 0.2215], ["Ga", 0.1667, 0.3333, 0.2215], ["Ga", 0.3333, 0.6667, 0.2215], ["Ga", 0.3333, 0.1667, 0.2215], ["Ga", 0.5, 0.5, 0.2215], ["Ga", 0.6667, 0.8333, 0.2215], ["Ga", 0.5, 0.0, 0.2215], ["Ga", 0.6667, 0.3333, 0.2215], ["Ga", 0.8333, 0.6667, 0.2215], ["Ga", 0.8333, 0.1667, 0.2215], ["N", 0.1667, 0.6667, 0.2352], ["N", 0.3333, 1.0, 0.2352], ["N", 0.1667, 0.1667, 0.2352], ["N", 0.3333, 0.5, 0.2352], ["N", 0.5, 0.8333, 0.2352], ["N", 0.5, 0.3333, 0.2352], ["N", 0.6667, 0.6667, 0.2352], ["N", 0.8333, 1.0, 0.2352], ["N", 0.6667, 0.1667, 0.2352], ["N", 0.8333, 0.5, 0.2352], ["N", 0.0, 0.8333, 0.2352], ["N", 1.0, 0.3333, 0.2352], ["H", 0.3333, 1.0, 0.2569], ["H", 0.1667, 0.1667, 0.2569], ["H", 0.3333, 0.5, 0.2569], ["H", 0.5, 0.8333, 0.2569], ["H", 0.6667, 0.6667, 0.2569], ["H", 0.6667, 0.1667, 0.2569], ["H", 0.8333, 0.5, 0.2569], ["H", 0.0, 0.8333, 0.2569], ["H", 1.0, 0.3333, 0.2569], ["Sc", 0.494, 0.6719, 0.6645], ["O", 0.6346, 0.0119, 0.9158], ["Sc", 0.489, 0.8156, 0.9406], ["O", 0.8145, 0.6521, 0.8627], ["Sc", 0.5144, 0.1745, 0.6633], ["O", 0.5128, 0.1647, 0.9175], ["O", 0.1662, 0.3328, 0.6389], ["Sc", 0.0714, 0.5901, 0.7743], ["O", 0.6469, 0.3042, 0.9619], ["O", 0.2905, 0.1477, 0.7701], ["O", 0.8379, 0.1522, 0.636], ["O", 0.8155, 0.8519, 0.7447], ["Ti", 0.6636, 0.1694, 0.9387], ["Sc", 0.5072, 0.3315, 0.9351], ["Ti", 0.0094, 0.4928, 0.7146], ["Sc", 0.5016, 0.8643, 0.7536], ["Sc", 0.8101, 0.8292, 0.8649], ["O", 0.3211, 0.3099, 0.9188], ["Sc", 0.666, 0.6669, 0.9342], ["O", 0.6651, 0.4993, 0.9128], ["O", 0.6867, 0.6938, 0.6804], ["O", 0.9573, 0.1372, 0.7379], ["Ti", 0.8195, 0.547, 0.8898], ["O", 0.8352, 0.6773, 0.6369], ["O", 0.6694, 0.8353, 0.9582], ["O", 0.1373, 0.64, 0.6875], ["O", 0.4725, 0.4927, 0.7764], ["Ti", 0.061, 0.2695, 0.8813], ["O", 0.1681, 0.8182, 0.9582], ["O", 0.9986, 0.3397, 0.6879], ["O", 0.8304, 0.6896, 0.9608], ["O", 0.7915, 0.1274, 0.7958], ["Sc", 0.3404, 0.3406, 0.6697], ["O", 0.5814, 0.2951, 0.7543], ["Sc", 0.9291, 0.448, 0.8308], ["O", 0.1029, 0.9402, 0.7362], ["O", 0.8195, 0.2837, 0.916], ["O", 0.8141, 0.1595, 0.9619], ["Sc", 0.138, 0.1375, 0.7318], ["O", 0.6098, 0.0617, 0.8544], ["Sc", 0.6566, 0.0031, 0.6581], ["O", 0.3442, 0.8262, 0.9126], ["O", 0.4816, 0.651, 0.92], ["Sc", 0.3375, 0.9909, 0.9337], ["O", 0.9773, 0.8351, 0.6828], ["O", 0.4454, 0.9461, 0.7881], ["O", 0.151, 0.8386, 0.6387], ["O", 0.7987, 0.4051, 0.8656], ["O", 0.7569, 0.9239, 0.834], ["O", 0.9593, 0.3055, 0.8507], ["Sc", 0.3343, 0.532, 0.7511], ["Sc", 0.17, 0.0053, 0.6628], ["O", 0.5041, 0.4929, 0.9602], ["Sc", 0.8087, 0.9893, 0.9168], ["O", 0.7868, 0.7034, 0.7922], ["O", 0.8296, 0.0046, 0.6821], ["O", 0.5034, 0.6912, 0.7391], ["Sc", 0.7378, 0.246, 0.769], ["Sc", 0.324, 0.4821, 0.9356], ["O", 0.1188, 0.4822, 0.7409], ["O", 0.1427, 0.4551, 0.9121], ["O", 0.8837, 0.4186, 0.7891], ["O", 0.7134, 0.5894, 0.7374], ["Sc", 0.2665, 0.9549, 0.7604], ["Sc", 0.9772, 0.856, 0.8027], ["Ti", 0.8276, 0.0114, 0.7658], ["O", 0.9946, 0.0012, 0.6385], ["O", 0.6911, 0.06, 0.7444], ["Sc", 0.9181, 0.7602, 0.7245], ["O", 0.3342, 0.0181, 0.6833], ["Sc", 0.8177, 0.168, 0.7107], ["O", 0.9895, 0.9342, 0.8405], ["Sc", 0.1679, 0.5032, 0.66], ["Sc", 0.9961, 0.6652, 0.6593], ["O", 0.318, 0.6523, 0.9604], ["Sc", 0.5116, 0.8824, 0.8781], ["Sc", 0.7666, 0.2074, 0.875], ["O", 0.8279, 0.3419, 0.7302], ["O", 0.6601, 0.8414, 0.8872], ["Ti", 0.826, 0.8456, 0.6638], ["O", 0.5323, 0.3545, 0.6873], ["O", 0.3315, 0.178, 0.6401], ["O", 0.6602, 0.1475, 0.6852], ["O", 0.3445, 0.8719, 0.7325], ["O", 0.4978, 0.5007, 0.6397], ["O", 0.1652, 0.3206, 0.9625], ["O", 0.173, 0.0058, 0.9174], ["Sc", 0.6142, 0.9575, 0.8171], ["O", 0.5158, 0.029, 0.636], ["O", 0.3174, 0.3379, 0.7342], ["Sc", 0.6913, 0.419, 0.7188], ["O", 0.1426, 0.2241, 0.8573], ["O", 0.1596, 0.1648, 0.6868], ["O", 0.0196, 0.5245, 0.6364], ["O", 0.6738, 0.8356, 0.6374], ["O", 0.3342, 0.6547, 0.6376], ["O", 0.0267, 0.003, 0.9611], ["Sc", 0.3276, 0.8401, 0.6914], ["Sc", 0.1493, 0.6436, 0.931], ["O", 0.3306, 0.5057, 0.6835], ["O", 0.3314, 0.1583, 0.9606], ["Ti", 0.6677, 0.6899, 0.7644], ["O", 0.4954, 0.9955, 0.9615], ["O", 0.0252, 0.1704, 0.9191], ["O", 0.852, 0.8307, 0.9117], ["O", 0.837, 0.534, 0.688], ["O", 0.9894, 0.6534, 0.9109], ["O", 0.1363, 0.8136, 0.7883], ["O", 0.8785, 0.0969, 0.8781], ["Sc", 0.6738, 0.5083, 0.659], ["O", 0.4378, 0.8013, 0.8395], ["Sc", 0.9915, 0.3207, 0.9423], ["Sc", 0.2948, 0.7701, 0.8114], ["Sc", 0.9443, 0.0917, 0.8307], ["O", 0.1012, 0.6066, 0.8203], ["O", 0.5007, 0.84, 0.6822], ["Ti", 0.4292, 0.322, 0.7614], ["Ti", 0.1726, 0.1493, 0.9365], ["Sc", 0.997, 0.8242, 0.9365], ["O", 0.9715, 0.0301, 0.7898], ["Sc", 0.9973, 0.175, 0.6603], ["O", 0.0204, 0.498, 0.9607], ["O", 0.6513, 0.3432, 0.6369], ["O", 0.2917, 0.6575, 0.7777], ["O", 0.6473, 0.8537, 0.7808], ["O", 0.992, 0.628, 0.7377]]}, "definitions": "The barrier for holes is the channel's valence edge less the insulator's, and that for electrons is the insulator's conduction edge less the channel's. By our own rule, the glass's valence edge passes over one filled level for every 20 anions, which in oxides usually puts it 0.2 to 0.7 eV under the highest, and with nitrogen can put it further. Its conduction edge passes over up to as many empty levels that are spread over fewer than ten atoms.", "run_times": ["r²SCAN and HSE06 on the channel's crystal (4 atoms): 11 s on 16 vCPUs (Intel Xeon).", "melt, quench and vibrations of the glass with PET-MAD, 6 runs (104 atoms): 1,713 to 5,032 s each on 4 vCPUs (AMD EPYC).", "r²SCAN relaxation of the glass in the DFT code, 6 runs (104 atoms): 136 to 363 s each on 16 vCPUs (AMD EPYC).", "levels of the glass in the DFT code, once with HSE06 and twice with dielectric-dependent PBE0, 6 runs (104 atoms): 237 to 515 s each on 16 vCPUs (AMD EPYC, Intel Xeon).", "melt and quench of the insulator on the channel with PET-MAD, 10 runs (294 atoms): 732 to 5,197 s each on 16 vCPUs (AMD EPYC, Intel Xeon).", "r²SCAN relaxation of the stack in the DFT code, 10 runs (384 atoms): 395 to 773 s each on 16 vCPUs (AMD EPYC, Intel Xeon)."]}